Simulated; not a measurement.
{"formula": "SrBi2Al2O7", "space_group": "R32", "property": "spin–orbit splittings at the band edges", "method": {"name": "r²SCAN with spin–orbit coupling", "program": "dft", "known_error": "In our tests on 11 semiconductors with no atom heavier than tellurium, r²SCAN's split-off energies were typically 5% under the measured ones (in Carrier and Wei, arXiv:cond-mat/0403409), while its gaps are usually too narrow, and its spin splittings have had only one test against measurement (Sakano et al., arXiv:1205.3005)."}, "notes": ["The bands, and so the gap, were made self-consistent with spin–orbit coupling, with no atom moved.", "Coordinates of k are in the reciprocal axes of the conventional cell.", "The remaining notes are on the crystal's structure and ground state.", "With spin–orbit coupling a gap in r²SCAN is usually too narrow, so it needn't be nearer the real one than the gap without."], "values": {"r²SCAN_gap_without_the_coupling_eV": 3.87, "r²SCAN_gap_with_the_coupling_eV": 3.72, "valence_top_at": "near k = (0.25, 0.31, 0.03)", "conduction_bottom_at": "near k = (0.34, 0.34, 0.09)", "valence_spin_splitting_meV": 28, "conduction_spin_splitting_meV": 33}, "structure": {"cell": {"a": 5.433, "c": 23.368}, "sites": [["Sr", "3a", 0, 0, 0], ["Bi", "6c", 0, 0, 0.2178], ["Al", "6c", 0, 0, 0.4254], ["O", "3b", 0, 0, 0.5], ["O", "18f", 0.0094, 0.3777, 0.0681]], "relaxed_in": "r²SCAN", "starting_structure": "a calculated one from the Open Quantum Materials Database"}, "ground_state": {"method": "r²SCAN", "program": "dft", "energy_above_hull_meV_per_atom": 63, "magnetic_order": "none"}, "notes_on_the_results": {"notes": ["Without the coupling, neither edge is a threefold level that lies clear of the other bands, so no split-off energy is given.", "Spins at the valence edge: the band's two branches lie 28 meV apart. The edge is a valley away from the k-points at which time reversal makes them meet, so it has no linear coefficient. Of such points the band comes nearest to the edge at the zone-boundary point k = (0.5, 0, 0.5), 39 meV lower, near which its branches part by 2αk, with α of 0.28 eV Å roughly along [3 1 1] and next to nothing across it.", "Spins at the conduction edge: the band's two branches lie 33 meV apart. The edge is a valley away from the k-points at which time reversal makes them meet, so it has no linear coefficient.", "The remaining notes are on the crystal's structure and ground state.", "Without spin–orbit coupling, a wide gap in r²SCAN of an oxide of Bi is typically within about 10% of the measured edge of absorption."]}, "run_times": {"this_property": ["r²SCAN+SOC single point with band energies (12 atoms, 49 k-points, with a search for the band edges over many further k-points): 23 s on 16 vCPUs (AMD EPYC)."]}}